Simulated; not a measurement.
{"formula": "Cu2CdSiTe2S2", "space_group": "Fmm2", "property": "point defect", "of": {"defect": "N on S's site"}, "method": {"name": "r²SCAN supercell at one k-point, searched from several starting structures in PBEsol, corrected for its size, and set against HSE06's band edges", "program": "VASP 6.6.1, with our DFT code for the band edges and the permittivity, and pydefect 0.10.1 for the correction", "known_error": "Twenty-four acceptors' levels were 0.26 eV from measured ones on average, and mostly too deep; formation energies were 0.5 eV off for Schottky and Frenkel pairs, nearly all in halides, and a like calculation of neutral oxygen vacancies was 0.8 eV off."}, "notes": ["Charges from +1 to −1 were calculated, in a supercell of 48 atoms whose images lie 10.7 Å apart. There, at one mean-value k-point, away from Γ, VASP relaxed eight defect structures with PBEsol, and then, with r²SCAN, the best at each charge that the defect held. A relaxation stops, often at its first step in the second functional, once it is predicted to gain under 4 meV more in the first or 8 meV in the second, and that gain is counted. One that runs out of steps may have up to 50 meV left. The size correction (after Kumagai and Oba) uses a static permittivity of 10.9 to 12.3 by axis.", "Only the nearest neighbours are listed, so longer bonds may be left out.", "The remaining notes are on the crystal's structure and ground state.", "r²SCAN puts Cu's and Ag's filled d levels too high, so such a compound's gap is typically 0.6 to 1.1 eV too narrow, and can close."], "caution": "Some of these results are doubtful; see the notes after them.", "values": {"host_band_gap_eV": 1.17, "stable_charges": [0, -1], "transition_levels": [{"charges": "0/-1", "above_valence_band_eV": 0.05, "below_conduction_band_eV": 1.12, "kind": "shallow acceptor"}], "formation_energy_with_fermi_level_at_valence_band_top_eV": {"0": 3.26, "-1": 3.31}, "formation_energy_with_fermi_level_in_mid_gap_eV": 2.73, "growth_for_these_energies": {"favours_the_defect": "most", "chemical_potentials_from_elements_at_0_K_eV": {"N": -2.03, "S": -1.0}, "in_equilibrium_with": ["the phases into which the crystal would decompose, in its place", "solid Cu₄Si from our own calculations", "solid SiS₂ from the Materials Project", "solid Cu₅Si₂S₇ (structure by analogy)", "solid Si₃N₄ from the Materials Project"]}}, "structure": {"cell": {"a": 8.194, "b": 8.265, "c": 11.006}, "sites": [["Cu", "8b", 0.25, 0.25, 0], ["Cd", "4a", 0, 0, 0.2079], ["Si", "4a", 0, 0, 0.7114], ["Te", "8c", 0, 0.231, 0.859], ["S", "8d", 0.2143, 0, 0.5947]], "relaxed_in": "r²SCAN", "starting_structure": "a calculated one from the Open Quantum Materials Database"}, "ground_state": {"method": "r²SCAN", "program": "our DFT code", "energy_above_hull_meV_per_atom": 77, "magnetic_order": "none"}, "notes_on_the_results": {"notes": ["Aligned by the mean electrostatic potential, HSE06's valence-band top lies 0.47 eV below r²SCAN's, and its conduction-band bottom 0.06 eV above r²SCAN's, whose gap is 0.64 eV with the supercell's settings. These values leave out spin–orbit coupling, which narrows the ground state's gap by 0.02 eV. Unless it is said below, a deep level stays put while those edges move, so its depth changes by that edge's shift.", "The level (0/−1) is shallow: no deeper state of its hole was found by a search that began in PBEsol, and a hydrogen-like model with a calculated band mass of 0.53 free-electron masses binds it by roughly 0.052 eV.", "At a charge of −1, it has 1 Si at 1.69 Å, 2 Cu at 1.99 Å and 1 Cd at 2.24 Å, where S had 1 Si at 2.18 Å, 2 Cu at 2.33 Å and 1 Cd at 2.65 Å.", "These energies put the crystal 77 meV per atom above its competing phases of other formulas, so it is taken as level with them, which narrows the chemical potentials' range or fixes them.", "N₂ is taken as no richer than at 1000 K and 1 bar, and all else is at 0 K. No growth is in equilibrium with so unstable a crystal. Its own atoms' chemical potentials are on average 0.08 eV higher than those that are used, and one element's may be many times that, which would shift the formation energies, but not the levels."]}, "run_times": {"this_property": ["Our DFT code, r²SCAN single point (8 atoms, 4×4×4 k-mesh): 12 s on 4 vCPUs (AMD EPYC).", "Our DFT code, HSE06 single point with band energies (8 atoms, 75 k-points, bands at 1 k-point): 56 s on 16 vCPUs (AMD EPYC).", "Our DFT code, r²SCAN single point with band energies (8 atoms, 5×5×5 k-mesh, bands at 4 k-points): 17 s on 4 vCPUs (AMD EPYC).", "Our DFT code, r²SCAN DFPT Γ-point phonons, permittivity and Born charges with their ground state (8 atoms, 200 k-points, further k-points of its own for the field's response): 84 s on 16 vCPUs (AMD EPYC).", "pydefect, finite-size charge corrections, 7 runs: 2 s each on 4 vCPUs (AMD EPYC), summing to 14 s.", "Its runs, timed or not, include those on the perfect crystal, and any on an element, but not those behind its hull of competing phases."]}}